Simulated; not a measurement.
{"formula": "K2NpF8", "space_group": "I4/mmm", "property": "relaxed structure and formation energy", "method": {"name": "r²SCAN", "program": "dft", "known_error": "On compounds of Pa to Cm in our tests, with or without rVV10, it missed over 50 measured formation enthalpies by 0.07 to 0.08 eV per atom and 147 volumes by 2.2% on average."}, "notes": ["A learned potential took the relaxation's first steps, and DFT finished it. No distortion of lower symmetry was looked for, except any that an order of spins or orbitals brings, so the crystal may be unstable against one.", "The values with spin–orbit coupling rest on a further run, with no atom moved and the spins started along c. All the others leave it out. With Pa to Cm we haven't tested the coupling's effect on the formation energy against measurement, and it can differ much between functionals and between programs.", "The hull is built from a list of measured and predicted phases of these elements, in the same method. Most of those were relaxed by a learned potential and then loosely by DFT, which in a few left the potential's cell as it was.", "In our tests the cohesive energies of Th to Cm missed by up to 1 eV per atom.", "The formation energy is relative to bcc K, α-Np and F₂ molecules.", "A partly filled 5f shell has several states in r²SCAN, and a calculation can end in one that is up to 0.1 eV per atom above the lowest, with another gap and another ranking of the magnetic orders.", "The moments on neptunium are the spins alone, without the orbital moment, which opposes the spin and is usually as large or larger. The real moments on neptunium, and their order, may be quite different, or they may vanish.", "Neptunium has no stable isotope, so this crystal is radioactive.", "With spin–orbit coupling a gap in r²SCAN is usually too narrow, so it needn't be nearer the real one than the gap without.", "r²SCAN can choose the wrong magnetic order, or give one to a crystal that really has none."], "caution": "Some of these results are doubtful; see the notes after them.", "values": {"formation_energy_eV_per_atom": -3.205, "energy_above_hull_meV_per_atom": 25, "cohesive_energy_eV_per_atom": 4.4, "band_gap_eV": 0.9, "gap_is_direct": true, "least_direct_gap_eV": 0.9, "density_g_per_cm3": 3.65, "volume_Å3_per_atom": 19.33, "magnetic_order": "ferromagnetic", "kind_of_order_is_decided_in_this_method": false, "net_moment_μB_per_formula_unit": 1.0, "formation_energy_with_spin_orbit_eV_per_atom": -3.232, "band_gap_with_spin_orbit_eV": 0.68, "dimensions_of_bonding": 3, "is_polar": false, "nearest_neighbours_Å": {"Np–F": 2.11, "K–F": 2.71}, "neighbours": {"K": "8 F at 2.71 Å", "Np": "8 F at 2.11 Å [NpF₈ cube]", "F": "1 Np at 2.11 Å and 2 K at 2.71 Å"}, "lowest_mixture_of_other_formulas": [{"formula": "K3NpF8", "space_group": "I4/mmm", "share_of_atoms": 0.545, "formation_energy_eV_per_atom": -3.41, "structure_is_from": "OQMD"}, {"formula": "KNpF8", "space_group": "P4/nmm", "share_of_atoms": 0.455, "formation_energy_eV_per_atom": -2.933, "structure_is_by_analogy": true}], "energy_above_that_mixture_meV_per_atom": -12}, "structure": {"cell": {"a": 6.282, "c": 10.773}, "sites": [["K", "4d", 0, 0.5, 0.25], ["Np", "2a", 0, 0, 0], ["F", "16m", 0.1943, 0.1943, 0.1134]], "relaxed_in": "r²SCAN", "before_relaxation": {"source": "a calculated one, made by putting other elements into a structure from the Materials Project or the Crystallography Open Database and relaxing it with the learned potential PET-OMat", "space_group": "I4/mmm", "cell": {"a": 6.381, "c": 10.981}, "sites": [["K", "4d", 0, 0.5, 0.25], ["Np", "2a", 0, 0, 0], ["F", "16m", 0.193, 0.193, 0.1127]]}}, "notes_on_the_results": {"notes": ["Another state ties with parallel spins, which are shown by convention.", "The lowest orders that were compared lie within 1 meV per magnetic atom of each other, so in this method the crystal would order only below about 10 K, if at all, unless other pairs of spins couple more strongly.", "The crystal lies 25 meV per atom above another structure of this formula, one built by analogy with a form of K₂ReF₈, in space group Pnma. That structure has a formation energy of −3.230 eV per atom and 15.7 Å³ per atom, and is listed with 44 atoms in its primitive cell. On its own mesh of k-points, that structure's gap is 0.9 eV in r²SCAN (a full calculation may find another magnetic order, and a gap that differs by about 1 eV).", "The magnetic order is undecided, since the lowest states are too close to rank with confidence.", "The band gap is direct, at the zone-boundary point k = (0.5, 0.5, 0). Both edges of the gap belong to the majority spin. The valence bands are as high at the zone-boundary point k = (0, 0, 1), to within 0.01 eV. r²SCAN puts the filled 5f levels of neptunium too high and the empty ones too low, so the real gap may be much wider than r²SCAN's, as it was by 1.5 to 2 eV in our tests of three dioxides. Here k is in the reciprocal axes of the conventional cell."]}, "run_times": {"relaxation_and_ground_state": ["r²SCAN single point, 7 runs: from 7 s (11 atoms, 5×5×5 k-mesh, light settings) to 45 s (22 atoms, 64 k-points, spin-polarised, light settings) on 4 vCPUs, summing to 2.3 min.", "r²SCAN single point, 7 runs (spin-polarised): from 11 s to 46 s (both of those: 22 atoms, 64 k-points, light settings) on 16 vCPUs, summing to 3.0 min.", "r²SCAN relaxation (11 atoms, 5×5×5 k-mesh, spin-polarised, 6 steps): 33 s on 16 vCPUs (Intel Xeon).", "r²SCAN single point with band energies (11 atoms, 200 k-points, bands at 70 k-points, spin-polarised): 21 s on 16 vCPUs (Intel Xeon).", "r²SCAN single point with band energies, 2 runs (11 atoms, bands at 13 k-points, spin-polarised): 15 s (75 k-points) and 20 s (200 k-points) on 4 vCPUs (AMD EPYC).", "r²SCAN+SOC single point with band energies, 2 runs (11 atoms, 75 k-points): 39 s (bands at 13 k-points) and 74 s (with a search for the band edges over many further k-points) on 16 vCPUs (Intel Xeon).", "Together these used 1.7 vCPU-hours."]}}